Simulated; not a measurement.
{"formula": "TaNbMn2", "space_group": "Fm-3m", "property": "Bader charges", "method": {"name": "r²SCAN, with Bader's analysis of the density", "program": "our DFT code", "known_error": "In our tests on over 100 crystals, our DFT code's and VASP's mean charges of an element differed by 0.01 e in the median, and by about 0.3 e at most, in perchlorates, where our DFT code's match a calculation with all the electrons."}, "notes": ["A Bader charge is not an oxidation state: in a salt it's usually smaller, and in an alloy it also counts how the atoms share the space.", "Our own script averages the atoms' charges, and gives any maximum of the density on a bond between two like atoms of a non-metal or metalloid to those atoms.", "Electrons between the atoms, as in an electride, count as an atom's unless the density has a maximum there.", "The values leave out spin–orbit coupling."], "structure": {"cell": {"a": 6.096}, "sites": [["Ta", "4a", 0, 0, 0], ["Nb", "4b", 0.5, 0.5, 0.5], ["Mn", "8c", 0.25, 0.25, 0.25]], "relaxed_in": "r²SCAN", "starting_structure": "a calculated one from the Alexandria database"}, "values": {"mean_charges_e": {"Ta": 0.66, "Nb": 0.81, "Mn": -0.74}, "mean_basin_volumes_Å3": {"Ta": 14.9, "Nb": 13.8, "Mn": 13.9}}, "ground_state": {"method": "r²SCAN", "program": "our DFT code", "energy_above_hull_meV_per_atom": 33, "magnetic_order": "none"}, "run_times": {"this_property": ["Our DFT code, r²SCAN single point with Bader charges (4 atoms, 16×16×16 k-mesh): 14 s on 4 vCPUs (AMD EPYC)."]}}